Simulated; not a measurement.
{"property": "XPS core-level shifts at a defect", "host": "zinc-blende GaP", "formula": "GaP", "space_group": "F-43m", "defect": "Cl on a site of P", "symbol": "Cl_P(+2)", "charge": 2, "series": ["Core-level shifts of the host's atoms around a guest on a site of P in zinc-blende GaP"], "method": "Every value is calculated by DFT, and not measured, in the plane-wave PAW program VASP 6.6.1. The cell has 216 sites, on a lattice from r²SCAN in our DFT code, with one mean-value k-point, a cutoff of 410 eV, a finer grid for the density than usual and the PAW files Cl_GW, Ga_GW and P_GW. The Ga that gets a hole has Ga_d_GW instead, whose d shell is in the valence, both with the hole and without, but not in the relaxation or the table of atoms. The start is the lowest state of this charge in an earlier search of many sites, shapes and spins, in r²SCAN and HSE06. Its relaxation is in the meta-GGA r²SCAN, as a closed shell. That state's bonds, charges and core levels are used to choose at most three atoms, within 5.5 Å of the defect. On that structure, r²SCAN, the screened hybrid HSE06 and the GGA PBEsol give each one's binding energy as the difference of two total energies (ΔSCF), without and with a whole core hole. Its electron leaves the cell, the valence electrons relax, and the atoms and the other core electrons are held. The hole has no spin, and there is no spin–orbit coupling. Such an energy holds a constant of the PAW file, so only its shift is given, from a reference in the same supercell. Our own code aligns each cell with the perfect one by its far atoms' core levels, and takes out the potential of a charged defect's images, as Kumagai and Oba's point charges (Phys. Rev. B 89, 195205) in the crystal's calculated static permittivity. Bader charges are from critic2, with the smooth valence density summed in the whole density's basins, so they can differ from all-electron ones. The warm-ups start from neutral atoms' density, which in a charged cell draws a harmless warning from VASP's mixer (BRMIX).", "definitions": "A positive shift is to a higher binding energy. It's that between two peaks of one sample, with one Fermi level, in the limit of few defects. A defect that moves the Fermi level also moves all the peaks together, which isn't counted. A charged defect's own potential is counted, with no screening by free carriers or by a nearby defect of the other sign. The initial-state part is from the Kohn–Sham core level in the ground state, and the screening part is the rest, which is negative where the electrons screen the hole better than at the reference. The final state is the one that an SCF with a closed shell reached, and there are no satellites, widths or intensities. Few atoms lie beside a dilute defect, so a shift doesn't show that its peak could be seen. A small v is a vacancy.", "lab_check": "This method missed its lab check, whose mark was a mean miss of 25%. On 36 shifts of a host's atom with one or two known bonds changed, r²SCAN's mean miss was 0.63 eV, or 56% of the measured shifts' mean size (59% in HSE06 and 52% in PBEsol). Of the 34 that were measured at 0.3 eV or more, it gave 33 the right sign and 1 almost no shift, but it gave the smaller shift of Si–H in silicon the wrong sign. All are lines of O, C, Si, Ge or As, so no metal's line was checked, and none was measured at a lone defect in a bulk crystal. They are of the same bond at a surface, at an interface or in a film, where its strain, screening and charge differ. Our shift was too large in 13 of the 14 where our defect was charged (mostly O–H), and too small in 15 of the 22 where it was neutral. On 6 shifts between two forms of a guest, mostly in heavily doped or implanted samples, r²SCAN's mean miss was 2.55 eV (89%), with every sign right. Most of that miss is from two shifts in SiO₂ between forms of opposite charge, which it made about 2.5 times too large.", "known_error": "In our tests in r²SCAN, a cell about twice as large moved 35 shifts at 16 charged defects by a mean 0.02 eV (1.5% of their mean size) and at most 0.08, and 12 shifts at 6 neutral ones by a mean 0.04 eV (6%) and at most 0.15, at a deep defect in silicon. A cutoff of 600 eV with harder PAW files for the light elements moved 20 shifts by a mean 0.01 eV (0.7%). Like atoms' core levels in the perfect cells differ by up to 0.04 eV, and mostly by under 0.01, so a shift of under 0.1 eV means little. Searching 47 defects again, with three times the random moves, found a state that was over 0.1 eV lower at 5 of their 154 stable charges (3%), all in oxides.", "notes": ["Cl's own line isn't given, as this defect is the reference for Cl's other forms in this crystal.", "With one k-point, atoms that should be alike beside a deep defect in silicon can differ in their places and shifts, and the most shifted of them is the one given. This host has shown the same error.", "In our tests on a few gas molecules, the frozen core of this PAW file for P made P 2p shifts about 8% larger than all-electron ΔSCF's in PySCF."], "lines": [{"line": "Ga 2p", "atom": "Ga3", "which": "the Ga whose bonds the defect changes most, or one of several such, which is on or near a site of its own, 2.7 Å from the nearest part of the defect", "neighbours_in_r²SCAN": "3 P at 2.31 Å and 1 Cl at 2.68 Å", "Bader_charge_in_r²SCAN_e": 0.83, "against": "the line of Ga in the perfect crystal", "shift_eV": {"r²SCAN": 1.18, "HSE06": 1.22, "PBEsol": 1.07}, "agreement_between_methods": "The three methods agree on the sign. They span 0.15 eV, or 13% of their mean size.", "parts_in_r²SCAN_eV": {"initial_state": 1.12, "screening": 0.06}, "alignment_and_images_included_in_r²SCAN_eV": 0.41, "reference_sites_in_r²SCAN": [{"neighbours": "4 P at 2.36 Å", "Bader_charge_e": 0.8}]}, {"line": "P 2p", "atom": "P14", "which": "of the P at and around the defect, the one with the largest initial-state shift, which is on or near a site of its own, 3.9 Å from the nearest part of the defect", "neighbours_in_r²SCAN": "4 Ga at 2.31 to 2.39 Å", "Bader_charge_in_r²SCAN_e": -0.78, "against": "the line of P in the perfect crystal", "shift_eV": {"r²SCAN": 0.67, "HSE06": 0.68, "PBEsol": 0.63}, "agreement_between_methods": "The three methods agree on the sign. They span 0.05 eV, or 8% of their mean size.", "parts_in_r²SCAN_eV": {"initial_state": 0.66, "screening": 0.01}, "alignment_and_images_included_in_r²SCAN_eV": 0.4, "reference_sites_in_r²SCAN": [{"neighbours": "4 Ga at 2.36 Å", "Bader_charge_e": -0.8}]}], "structure_in_r²SCAN": {"shape": "One Cl lies on a 4-fold site of P, with 4 Ga at 2.66 to 2.68 Å.", "largest_force_eV_per_Å": 0.03, "triplet_above_the_closed_shell_at_this_structure_and_k_point_eV": 1.79, "primitive_cell_Å": ["2.7260 -2.7260 0.0000", "-2.7260 0.0000 -2.7260", "2.7260 2.7260 0.0000"], "supercell_matrix": [[-3, -6, -3], [-3, 0, 3], [-3, 0, -3]], "nearest_image_Å": 16.4}, "run_times": ["r²SCAN relaxation in VASP, with core levels and a triplet's single point (216 atoms): 1,103 s on 16 vCPUs (AMD EPYC).", "r²SCAN relaxation of the perfect cell in VASP, with core levels (216 atoms): 505 s on 16 vCPUs (AMD EPYC).", "r²SCAN single point in VASP, and its Bader charges in critic2, 2 runs (216 atoms): 814 to 823 s each on 16 vCPUs (AMD EPYC, Intel Xeon).", "r²SCAN single points without a core hole and with each, in VASP, from a semilocal warm-up, 4 runs (216 atoms): 912 to 1,446 s each on 16 vCPUs (AMD EPYC, Intel Xeon).", "HSE06 single point without a core hole, in VASP, from a semilocal warm-up, 4 runs (216 atoms): 1,382 to 2,144 s each on 16 vCPUs (AMD EPYC).", "HSE06 single point with a core hole, in VASP, from a semilocal warm-up, 4 runs (216 atoms): 1,447 to 2,580 s each on 16 vCPUs (AMD EPYC).", "PBEsol single points without a core hole and with each, in VASP, from a semilocal warm-up, 4 runs (216 atoms): 366 to 800 s each on 16 vCPUs (AMD EPYC).", "PBEsol single point without a core hole, in VASP, from a semilocal warm-up (216 atoms): 176 s on 16 vCPUs (Intel Xeon)."]}